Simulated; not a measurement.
{"formula": "Mg3Pd2Pt2", "space_group": "C2/m", "property": "orbital make-up of the electronic states", "method": {"name": "r²SCAN, with Löwdin's projections of the states", "program": "our DFT code", "known_error": "In our tests on 61 crystals, our DFT code and VASP agreed within 0.05 eV on a centre and 1 point on a share nine times in ten, but another choice of orbitals often changes a share by 10 to 60% of itself, and typically moves a centre by 0.1 eV, or by 0.3 for an early metal's d and 0.7 for a metal's p."}, "notes": ["Our DFT code projects the states on free atoms' orbitals, made orthogonal by Löwdin's method, and our own script averages over energy, so counts and shares are approximate.", "A shell's centre is the mean energy of the middle 80% of its filled states, over all its element's atoms, and its marks are the means around their 10% and 90% points. Its count includes its share of the bonds, so a formally empty shell has one too.", "Energies are from the Fermi level, and states are counted down to −12 eV. A shell may have gaps between its marks, so its centre is a mean and needn't be a level. Weight in a distant band can pull a mark far out, and the centre too.", "Densities of states are of both spins, and are converged to about 5%, except beside narrow peaks and in dips. Those at the Fermi level are averaged over about 0.1 eV, so beside a steep edge they take in its tail.", "These states are calculated without spin–orbit coupling, which would split Pt 5d."], "caution": "Some of these results are doubtful; see the notes after them.", "structure": {"cell": {"a": 7.65, "b": 4.396, "c": 6.953, "beta": 111.19}, "sites": [["Mg", "2a", 0, 0, 0], ["Mg", "4i", 0.4264, 0, 0.2809], ["Pd", "4i", 0.2854, 0, 0.8556], ["Pt", "4i", 0.1361, 0, 0.4093]], "relaxed_in": "r²SCAN", "starting_structure": "a calculated one from the Alexandria database"}, "values": {"filled_shells": {"Pd 4d": {"electrons_per_atom": 9.6, "centre_eV": -3.03, "lower_mark_eV": -4.5, "upper_mark_eV": -1.5}, "Pt 5d": {"electrons_per_atom": 9.4, "centre_eV": -2.9, "lower_mark_eV": -4.7, "upper_mark_eV": -1.1}}, "states_at_the_fermi_level_per_eV_per_atom": 0.37, "mean_states_per_eV_per_atom_in_ranges_from_the_fermi_level": {"−1.5 to 0 eV": 0.72, "−0.3 to 0 eV": 0.34, "0 to 0.3 eV": 0.35, "0 to 1.5 eV": 0.3}, "shares_at_the_fermi_level_percent": {"Pt 5d": 28, "Pd 4d": 14, "the rest": 58}, "states_at_the_fermi_level_per_eV_per_atom_of_its_element": {"Pd 4d": 0.18, "Pt 5d": 0.36}}, "ground_state": {"method": "r²SCAN", "program": "our DFT code", "energy_above_hull_meV_per_atom": 112, "magnetic_order": "none"}, "notes_on_the_results": {"notes": ["Within 1.5 eV of the Fermi level the density of states, per eV and atom and averaged over about 0.1 eV, is highest (1.37) at −1.45 eV. Within 1.5 eV of the Fermi level it is lowest (0.26) at the upper end of that range.", "The rest of the states lies in shells that aren't named, such as most elements' outer s, or in no orbital, as between the atoms. At the Fermi level it is so large that the named shells are a poor description. Most metals' empty p shells aren't projected on, so their neighbours' counts and shares take in part of that weight.", "The remaining notes are on the crystal's structure and ground state.", "The crystal's structure is within 0.1 Å of space group R-3m."]}, "run_times": {"this_property": ["Our DFT code, r²SCAN single point with density of states (7 atoms, 600 k-points, 3,240-point k-mesh for the density of states): 39 s on 16 vCPUs (Intel Xeon)."]}}